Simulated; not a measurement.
{"formula": "LaTcRhSi2", "space_group": "I-4m2", "property": "relaxed structure and formation energy", "method": {"name": "r²SCAN", "program": "dft", "known_error": "On alloys and other crystals with few anions or none in our tests, it missed measured formation enthalpies by 0.05 eV per atom and volumes by 1.5% on average. Its competing phases and elements may have used any of our builds. Put on one zero, their energies agreed within 0.13 meV per atom in nine of ten, but about one magnetic run in fifty ended in another state."}, "notes": ["A learned potential took the relaxation's first steps, and DFT finished it. No distortion of lower symmetry was looked for, except any that an order of spins or orbitals brings, so the crystal may be unstable against one.", "The hull is built from a list of measured and predicted phases of these elements, in the same method. Most of those were relaxed by a learned potential and then loosely by DFT, which in a few left the potential's cell as it was.", "In our tests the cohesive energies of 22 transition metals missed by 0.4 eV per atom on average, and a compound carries its elements' errors in proportion.", "The density takes Tc's mass number as 98.", "The states at the Fermi level are averaged over about 0.1 eV.", "The formation energy is relative to double hcp La, hcp Tc, fcc Rh and diamond Si.", "Our list of phases has no other structure of this formula, so none was compared.", "Technetium has no stable isotope, so this crystal is radioactive."], "structure": {"cell": {"a": 4.249, "c": 10.003}, "sites": [["La", "2a", 0, 0, 0], ["Tc", "2c", 0, 0.5, 0.25], ["Rh", "2d", 0, 0.5, 0.75], ["Si", "4e", 0, 0, 0.3612]], "relaxed_in": "r²SCAN", "before_relaxation": {"source": "a calculated one from the Open Quantum Materials Database", "space_group": "I-4m2", "cell": {"a": 4.263, "c": 9.966}, "sites": [["La", "2a", 0, 0, 0], ["Tc", "2c", 0, 0.5, 0.25], ["Rh", "2d", 0, 0.5, 0.75], ["Si", "4e", 0, 0, 0.3651]]}}, "values": {"formation_energy_eV_per_atom": -0.943, "energy_above_hull_meV_per_atom": 0, "cohesive_energy_eV_per_atom": 5.94, "band_gap_eV": 0.0, "states_at_fermi_level_per_eV_per_atom": 0.46, "unenhanced_sommerfeld_coefficient_mJ_per_K2_per_mol_of_atoms": 1.09, "density_g_per_cm3": 7.28, "volume_Å3_per_atom": 18.06, "magnetic_order": "none", "dimensions_of_bonding": 3, "is_polar": false, "nearest_neighbours_Å": {"Rh–Si": 2.4, "Tc–Si": 2.4, "La–Tc": 3.28}, "neighbours": {"La": "4 Tc at 3.28 Å, 4 Rh at 3.28 Å and 8 Si at 3.31 Å [2 more Si at 3.61 Å]", "Tc": "4 Si at 2.40 Å, 4 Rh at 3.00 Å and 4 La at 3.28 Å", "Rh": "4 Si at 2.40 Å, 4 Tc at 3.00 Å and 4 La at 3.28 Å", "Si": "2 Tc at 2.40 Å, 2 Rh at 2.40 Å, 1 Si at 2.78 Å and 4 La at 3.31 Å [1 more La at 3.61 Å]"}, "lowest_mixture_of_other_formulas": [{"formula": "LaRh2Si2", "space_group": "I4/mmm", "share_of_atoms": 0.5, "formation_energy_eV_per_atom": -1.129, "structure_is_from": "the Materials Project"}, {"formula": "LaTcSi2", "space_group": "P-1", "share_of_atoms": 0.267, "formation_energy_eV_per_atom": -0.73, "structure_is_from": "our own calculations"}, {"formula": "LaTc4Si2", "space_group": "Cmmm", "share_of_atoms": 0.233, "formation_energy_eV_per_atom": -0.543, "structure_is_from": "OQMD"}], "energy_above_that_mixture_meV_per_atom": -57}, "notes_on_the_results": {"notes": ["The relaxed crystal is itself among the listed phases, one from OQMD.", "No lower state came from starting with parallel or opposed spins."]}, "run_times": {"relaxation_and_ground_state": ["The learned potential PET-MAD, first guess at the structure, which DFT may not use (5 atoms): 11 s on 4 vCPUs (AMD EPYC).", "r²SCAN single point, 11 runs: from 8 s (5 atoms, 400 k-points, light settings) to 40 s (10 atoms, 216 k-points, spin-polarised, light settings) on 4 vCPUs (Intel Xeon), summing to 2.8 min.", "r²SCAN single point (10 atoms, 256 k-points, spin-polarised, light settings): 17 s on 16 vCPUs (Intel Xeon).", "r²SCAN relaxation (5 atoms, 400 k-points, 6 steps): 17 s on 4 vCPUs (Intel Xeon).", "r²SCAN single point with band energies (5 atoms, 512 k-points, bands at 210 k-points): 25 s on 4 vCPUs (Intel Xeon).", "Together these used 19 vCPU-minutes."]}}